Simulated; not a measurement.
{"formula": "Ca5MgS6", "space_group": "C2/m", "property": "band gap under pressure", "method": {"name": "r²SCAN, from cells of slightly less and more volume with the shape and atoms relaxed, at 0 K", "program": "dft", "known_error": "In our tests of r²SCAN on nine mostly stiff crystals without moments, the gap's dE/d ln V was on average 1.0 eV from the measured one and its dE/dP 7 meV per GPa, though a soft crystal's error per GPa can be many times that."}, "notes": ["The remaining notes are on the crystal's structure and ground state.", "The gap in r²SCAN is typically 20 to 30% too narrow, by our tests."], "values": {"gap_slope_with_pressure_meV_per_GPa": -37.5, "gap_slope_with_log_volume_eV": 2.38, "least_direct_gap_slope_with_log_volume_eV": 1.48, "hydrostatic_bulk_modulus_GPa": 63.5}, "structure": {"cell": {"a": 6.885, "b": 11.929, "c": 6.882, "beta": 109.48}, "sites": [["Ca", "2a", 0, 0, 0], ["Ca", "4g", 0, 0.3327, 0], ["Ca", "4h", 0, 0.1664, 0.5], ["Mg", "2d", 0, 0.5, 0.5], ["S", "4i", 0.2592, 0, 0.7421], ["S", "8j", 0.2426, 0.3387, 0.7439]], "relaxed_in": "r²SCAN", "starting_structure": "a calculated one from the Alexandria database"}, "ground_state": {"method": "r²SCAN", "program": "dft", "energy_above_hull_meV_per_atom": 24, "band_gap_eV": 2.93, "magnetic_order": "none"}, "notes_on_the_results": {"notes": ["With 2% less and more volume (steps of 0.02 in ln V), and the shape and atoms relaxed, the pressure changes by +1.32 and −1.22 GPa, which is a bulk modulus of 63.5 GPa. Each 1% of volume changes a by 0.33%, b by 0.34% and c by 0.33%, and the angles too.", "The r²SCAN gap changes by −49 meV when squeezed and by +46 meV when stretched, so dE/d ln V is 2.38 eV and dE/dP is −37.5 meV per GPa.", "The least direct gap changes by −31 meV when squeezed and by +29 meV when stretched, so its dE/d ln V is 1.48 eV and its dE/dP is −23.3 meV per GPa."]}, "run_times": {"this_property": ["r²SCAN relaxation in a fixed cell, 7 runs (12 atoms, 160 k-points): from 7 s (1 step) to 21 s (3 steps) on 16 vCPUs, summing to 97 s.", "r²SCAN single point with band energies, 3 runs (12 atoms, 36 k-points, bands at 44 k-points): 16 s each on 4 vCPUs (AMD EPYC), summing to 48 s.", "Together these used 29 vCPU-minutes."]}}